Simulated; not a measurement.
{"material": "amorphous TeO₂", "defect": "C in place of O", "method": "These results are calculated by density functional theory, in the hybrid HSE06 unless a key names another functional. The film is modelled by 6 periodic cells, with no surface, which were chosen from 8 for a low energy and a wide gap. First the learned potential PET-MAD-S 1.6 quenched them from the melt at about 50 K/ps, with springs to keep hot anions from pairing. r²SCAN then aged each by keeping whichever of over 100 local disturbances lowered it, and r²SCAN+rVV10 relaxed it to zero stress. Plain r²SCAN then relaxed its atoms once more. Each site is a random O atom of a cell. The film only relaxes about the defect, and isn't melted or annealed with it, so an impurity that was there during growth may be bonded otherwise. Our plane-wave PAW DFT code relaxed each charge at fixed volume and spin, first in r²SCAN (500 eV) from distorted starts and from the neighbouring charges' structures, and then in HSE06 (450 eV) from the best of those, at Γ. Spin–orbit coupling and zero-point motion are left out. Charged cells have Kumagai and Oba's correction, and vertical levels that of Gake et al., both in our own code, with the film's dielectric constants from perturbation theory in r²SCAN, at Γ in one to three of its cells.", "known_error": "In our tests, mostly on vacancies, H and main-group guests in oxides and nitrides, a site's thermodynamic level in HSE06 moved by 0.05 eV in VASP at the same structures (root mean square), by 0.2 in a cell four times as large, and by 0.2 with 60% more starts, which moved a mean of six sites by 0.1. Most hardly moved, and a few by 1 eV or more. Those starts moved HSE06's vertical levels by 0.4 eV, and formation energies in both HSE06 and r²SCAN by 0.2, apart from two sites in Si₃N₄. Where we compared them, HSE06's gaps of such cells lay from about 1.5 eV under measured ones (SiO₂ and AlN) to about 1 over (Nb₂O₅), so whether a level near an edge is in a real film's gap isn't settled.", "check_against_measurements": "In HSE06, eleven vertical levels in amorphous oxides were 0.9 eV from measured absorption, photoemission and detrapping energies (root mean square), which misses our bar of 0.6, though an absorption also has the attraction that these leave out. The error in a change was 1.2 eV, against 2.1 for predicting none. HSE06's thermodynamic levels in two silicate glasses failed against redox potentials in melts: under 80% of pairs were in order, and changes were worse than predicting none. A melt compensates each charge and these cells don't, and the errors follow the defect's charge, by about 1 eV for each unit.", "warnings": [], "definitions": "A level is the Fermi level at which two relaxed charges are equal in energy, whatever barrier lies between them. A vertical level keeps the atoms of its first charge, and has no attraction between electron and hole. Each method's edges are its own highest filled and lowest empty levels of the same cell with nothing added. They can be tail states, and they and the film's own traps can lie on the miscoordinated atoms that a fast quench leaves. U is the level at which a charge gains an electron less that at which it loses one. It is given only at sites where every carrier is on or beside the defect, so its mean needn't be the difference of the mean levels. A carrier counts as spread if under about half of it lies in a sphere of 15 atoms' volume. So small a cell can't hold a shallow, hydrogen-like state. A state with no unpaired electron is spin-restricted. Each method has its own state of each charge, which is the lowest that it found, except that one with a spread carrier has to be 0.7 eV lower to count, and one with a carrier trapped elsewhere 0.5 eV. Charges that weren't tried can be lower, as the film itself can trap further carriers. A bond is any contact within 0.45 Å of the covalent radii's sum that no third atom bridges at over 80°. Formation energies have the Fermi level at the method's own valence edge, and exchange atoms with graphite and O₂ molecules. They leave out what the glass itself gained, where undoing the defect shows a gain.", "charges_tried": ["+2", "+1", "0", "−1", "−2"], "sites": 6, "levels": [{"charges": "+2/+1", "above_valence_edge_in_hse06_ev": {"mean": 2.45, "standard_deviation": 0.42, "sites": 6}, "below_conduction_edge_in_hse06_ev": {"mean": 1.47, "standard_deviation": 0.41, "sites": 6}, "above_valence_edge_by_site_in_hse06_ev": [2.51, 1.66, 2.68, 2.34, 2.75, 2.77], "above_valence_edge_where_all_carriers_are_on_or_beside_the_defect_in_hse06_ev": {"mean": 2.51, "sites": 1}, "above_valence_edge_in_r2scan_ev": {"mean": 1.99, "standard_deviation": 0.47, "sites": 6}, "notes_on_hse06": ["At 3 of the 6 sites a carrier lies mainly on the film's atoms beyond the defect's first neighbours at charge +1, in a trap that the film has anyway or that the defect made.", "At 2 of the 6 sites a carrier lies mainly on the film's atoms beyond the defect's first neighbours at charge +2 and +1, in a trap that the film has anyway or that the defect made.", "At 1 of the 6 sites the spin changes on the atoms beside the C, and hardly on the C itself."]}, {"charges": "+1/0", "above_valence_edge_in_hse06_ev": {"mean": 1.62, "standard_deviation": 0.26, "sites": 6}, "below_conduction_edge_in_hse06_ev": {"mean": 2.3, "standard_deviation": 0.25, "sites": 6}, "above_valence_edge_by_site_in_hse06_ev": [1.79, 1.14, 1.86, 1.67, 1.74, 1.52], "above_valence_edge_where_all_carriers_are_on_or_beside_the_defect_in_hse06_ev": {"mean": 1.79, "sites": 1}, "above_valence_edge_in_r2scan_ev": {"mean": 1.12, "standard_deviation": 0.28, "sites": 5}, "notes_on_hse06": ["At 3 of the 6 sites a carrier lies mainly on the film's atoms beyond the defect's first neighbours at charge +1 and 0, in a trap that the film has anyway or that the defect made.", "At 2 of the 6 sites a carrier lies mainly on the film's atoms beyond the defect's first neighbours at charge +1, in a trap that the film has anyway or that the defect made.", "At 1 of the 6 sites the spin changes on the atoms beside the C, and hardly on the C itself."]}, {"charges": "0/−1", "above_valence_edge_in_hse06_ev": {"mean": 2.77, "standard_deviation": 0.3, "sites": 6}, "below_conduction_edge_in_hse06_ev": {"mean": 1.15, "standard_deviation": 0.29, "sites": 6}, "above_valence_edge_by_site_in_hse06_ev": [2.86, 3.01, 3.16, 2.35, 2.55, 2.68], "above_valence_edge_in_r2scan_ev": {"mean": 2.22, "standard_deviation": 0.37, "sites": 5}, "notes_on_hse06": ["At 3 of the 6 sites a carrier lies mainly on the film's atoms beyond the defect's first neighbours at charge −1, in a trap that the film has anyway or that the defect made.", "At 3 of the 6 sites a carrier lies mainly on the film's atoms beyond the defect's first neighbours at charge 0 and −1, in a trap that the film has anyway or that the defect made."]}, {"charges": "−1/−2", "above_valence_edge_in_hse06_ev": {"mean": 2.03, "standard_deviation": 0.17, "sites": 5}, "below_conduction_edge_in_hse06_ev": {"mean": 1.9, "standard_deviation": 0.17, "sites": 5}, "above_valence_edge_by_site_in_hse06_ev": [2.19, 2.17, 1.93, 2.07, null, 1.78], "above_valence_edge_in_r2scan_ev": {"mean": 1.63, "standard_deviation": 0.16, "sites": 6}, "notes_on_hse06": ["At 3 of the 6 sites a carrier lies mainly on the film's atoms beyond the defect's first neighbours at charge −1 and −2, in a trap that the film has anyway or that the defect made.", "At 2 of the 6 sites a carrier lies mainly on the film's atoms beyond the defect's first neighbours at charge −1, in a trap that the film has anyway or that the defect made.", "At 1 of the 6 sites there is no value, as a carrier is spread over the cell at charge −2."]}, {"charges": "+2/0", "above_valence_edge_in_hse06_ev": {"mean": 2.03, "standard_deviation": 0.32, "sites": 6}, "below_conduction_edge_in_hse06_ev": {"mean": 1.89, "standard_deviation": 0.31, "sites": 6}, "above_valence_edge_by_site_in_hse06_ev": [2.15, 1.4, 2.27, 2.0, 2.24, 2.14], "above_valence_edge_where_all_carriers_are_on_or_beside_the_defect_in_hse06_ev": {"mean": 2.14, "standard_deviation": 0.13, "sites": 3}, "above_valence_edge_in_r2scan_ev": {"mean": 1.53, "standard_deviation": 0.33, "sites": 5}, "notes_on_hse06": ["At 2 of the 6 sites a carrier lies mainly on the film's atoms beyond the defect's first neighbours at charge +2 and 0, in a trap that the film has anyway or that the defect made.", "At 1 of the 6 sites a carrier lies mainly on the film's atoms beyond the defect's first neighbours at charge 0, in a trap that the film has anyway or that the defect made."]}, {"charges": "0/−2", "above_valence_edge_in_hse06_ev": {"mean": 2.42, "standard_deviation": 0.19, "sites": 5}, "below_conduction_edge_in_hse06_ev": {"mean": 1.51, "standard_deviation": 0.17, "sites": 5}, "above_valence_edge_by_site_in_hse06_ev": [2.52, 2.59, 2.55, 2.21, null, 2.23], "above_valence_edge_where_all_carriers_are_on_or_beside_the_defect_in_hse06_ev": {"mean": 2.37, "standard_deviation": 0.22, "sites": 2}, "above_valence_edge_in_r2scan_ev": {"mean": 1.95, "standard_deviation": 0.2, "sites": 5}, "notes_on_hse06": ["At 2 of the 6 sites a carrier lies mainly on the film's atoms beyond the defect's first neighbours at charge 0 and −2, in a trap that the film has anyway or that the defect made.", "At 1 of the 6 sites a carrier lies mainly on the film's atoms beyond the defect's first neighbours at charge −2, in a trap that the film has anyway or that the defect made.", "At 1 of the 6 sites there is no value, as a carrier is spread over the cell at charge −2."]}], "vertical_levels": [{"from_charge": "+1", "to_charge": "+2", "above_valence_edge_in_hse06_ev": {"mean": 0.54, "sites": 1}, "below_conduction_edge_in_hse06_ev": {"mean": 3.46, "sites": 1}, "above_valence_edge_by_site_in_hse06_ev": [0.54, null, null, null, null, null], "notes_on_hse06": ["At 5 of the 6 sites there is no value, as a carrier lay away from the defect, the orbital nearest the gap wasn't the defect's, the changed state wasn't found on it, or a calculation failed. The mean leaves such sites out."]}, {"from_charge": "+1", "to_charge": "0", "above_valence_edge_in_hse06_ev": {"mean": 2.91, "sites": 1}, "below_conduction_edge_in_hse06_ev": {"mean": 1.09, "sites": 1}, "above_valence_edge_by_site_in_hse06_ev": [2.91, null, null, null, null, null], "notes_on_hse06": ["At 5 of the 6 sites there is no value, as a carrier lay away from the defect, the orbital nearest the gap wasn't the defect's, the changed state wasn't found on it, or a calculation failed. The mean leaves such sites out."]}, {"from_charge": "0", "to_charge": "+1", "above_valence_edge_in_hse06_ev": {"mean": 0.69, "standard_deviation": 0.17, "sites": 2}, "below_conduction_edge_in_hse06_ev": {"mean": 3.28, "standard_deviation": 0.12, "sites": 2}, "above_valence_edge_by_site_in_hse06_ev": [0.81, null, 0.58, null, null, null], "notes_on_hse06": ["At 4 of the 6 sites there is no value, as a carrier lay away from the defect, the orbital nearest the gap wasn't the defect's, the changed state wasn't found on it, or a calculation failed. The mean leaves such sites out."]}], "u_by_charge_in_hse06_ev": {"+1": {"mean": -0.72, "sites": 1}}, "states_in_hse06": [{"charge": "+2", "sites_by_where_its_carriers_lie": {"on or beside the defect": 4, "some trapped elsewhere in the film": 2}, "sites_where_it_is_the_lowest_of_the_charges_tried_somewhere_in_the_gap": 6, "sites_by_unpaired_electrons": {"0": 6}, "sites_with_a_new_bond_between_anions": {"C–O": 6}, "the_guests_spin_and_bonds_are_of": "the 4 of these sites with no carrier elsewhere", "bonds_of_the_added_C": {"O": {"mean_number": 2.2, "mean_length_angstrom": 1.26}, "Te": {"mean_number": 0.8, "mean_length_angstrom": 2.16}}, "formation_energy_in_r2scan_ev": {"mean": -0.31, "standard_deviation": 0.66, "sites": 6}}, {"charge": "+1", "sites_by_where_its_carriers_lie": {"some trapped elsewhere in the film": 5, "on or beside the defect": 1}, "sites_where_it_is_the_lowest_of_the_charges_tried_somewhere_in_the_gap": 0, "sites_by_unpaired_electrons": {"1": 6}, "sites_by_element_with_most_spin": {"Te": 6}, "sites_with_a_new_bond_between_anions": {"C–O": 6}, "the_guests_spin_and_bonds_are_of": "the 1 of these sites with no carrier elsewhere", "spin_on_the_added_C_where_the_state_has_unpaired_electrons": {"mean": 0.02, "sites": 1}, "bonds_of_the_added_C": {"O": {"mean_number": 2.0, "mean_length_angstrom": 1.24}, "Te": {"mean_number": 1.0, "mean_length_angstrom": 2.14}}, "formation_energy_in_r2scan_ev": {"mean": 1.68, "standard_deviation": 0.65, "sites": 6}}, {"charge": "0", "sites_by_where_its_carriers_lie": {"on or beside the defect": 3, "some trapped elsewhere in the film": 3}, "sites_where_it_is_the_lowest_of_the_charges_tried_somewhere_in_the_gap": 6, "sites_by_unpaired_electrons": {"0": 6}, "sites_with_a_new_bond_between_anions": {"C–O": 6}, "the_guests_spin_and_bonds_are_of": "the 3 of these sites with no carrier elsewhere", "bonds_of_the_added_C": {"O": {"mean_number": 2.0, "mean_length_angstrom": 1.26}, "Te": {"mean_number": 1.0, "mean_length_angstrom": 2.15}}, "formation_energy_in_r2scan_ev": {"mean": 2.99, "standard_deviation": 0.73, "sites": 5}}, {"charge": "−1", "sites_by_where_its_carriers_lie": {"some trapped elsewhere in the film": 6}, "sites_where_it_is_the_lowest_of_the_charges_tried_somewhere_in_the_gap": 1, "sites_by_unpaired_electrons": {"1": 6}, "sites_by_element_with_most_spin": {"Te": 6}, "sites_with_a_new_bond_between_anions": {"C–O": 6}, "spin_on_the_added_C_where_the_state_has_unpaired_electrons": {"mean": 0.01, "standard_deviation": 0.02, "sites": 6}, "bonds_of_the_added_C": {"O": {"mean_number": 2.3, "mean_length_angstrom": 1.24}, "Te": {"mean_number": 0.5, "mean_length_angstrom": 2.21}}, "formation_energy_in_r2scan_ev": {"mean": 4.98, "standard_deviation": 0.82, "sites": 6}}, {"charge": "−2", "sites_by_where_its_carriers_lie": {"some trapped elsewhere in the film": 3, "on or beside the defect": 2, "some spread over the cell": 1}, "sites_where_it_is_the_lowest_of_the_charges_tried_somewhere_in_the_gap": 5, "sites_by_unpaired_electrons": {"0": 5}, "sites_with_a_new_bond_between_anions": {"C–O": 5}, "the_guests_spin_and_bonds_are_of": "the 2 of these sites with no carrier elsewhere", "bonds_of_the_added_C": {"O": {"mean_number": 2.0, "mean_length_angstrom": 1.23}, "Te": {"mean_number": 1.0, "mean_length_angstrom": 2.24}}, "formation_energy_in_r2scan_ev": {"mean": 6.61, "standard_deviation": 0.89, "sites": 6}}], "film": {"cells": 6, "atoms_in_a_cell": {"O": 68, "Te": 34}, "atoms_of_all_its_cells_by_number_of_bonds_in_r2scan": {"O": {"1": 22, "2": 363, "3": 23}, "Te": {"3": 36, "4": 129, "5": 39}}, "density_in_r2scan_rvv10_g_per_cm3": 5.56, "static_dielectric_constant_in_r2scan": 26.13, "electronic_dielectric_constant_in_r2scan": 4.64, "gap_in_hse06_ev": 3.92, "gap_in_r2scan_ev": 3.1, "cells_found_to_trap_one_hole_stably_with_nothing_added_in_hse06": "6 of 6", "level_of_that_hole_above_valence_edge_in_hse06_ev": {"mean": 0.71, "standard_deviation": 0.07, "sites": 6}, "cells_found_to_trap_one_electron_stably_with_nothing_added_in_hse06": "6 of 6", "level_of_that_electron_above_valence_edge_in_hse06_ev": {"mean": 3.03, "standard_deviation": 0.13, "sites": 6}}, "run_times": ["a batch of r²SCAN relaxations in our DFT code, 401 runs (102 atoms): 14 to 1,137 s each on 16 vCPUs (AMD EPYC, Intel Xeon).", "a batch of HSE06 relaxations in our DFT code, 60 runs (2 to 102 atoms): 22 to 1,494 s each on 16 vCPUs (AMD EPYC, Intel Xeon).", "a batch of HSE06 single points in our DFT code, 3 runs (102 atoms): 104 to 213 s each on 16 vCPUs (AMD EPYC)."]}